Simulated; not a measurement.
{"formula": "Bi3FeO7", "space_group": "P2_1", "property": "vacancy", "of": {"defect": "Bi vacancy", "charge": 0}, "method": {"name": "r²SCAN+U (U = 2.5 eV on Fe) supercell, relaxed in a fixed cell", "program": "dft", "known_error": ""}, "notes": ["Only the neutral defect was calculated, though in a crystal with a gap a charged one may cost less.", "An element's sites are numbered in the order in which the structure lists them.", "The values leave out spin–orbit coupling.", "The remaining notes are on the crystal's structure and ground state.", "In our tests on oxides, the gap in r²SCAN with a U missed measured ones by 0.5 eV on average, and was about as often too wide as too narrow.", "r²SCAN+U can choose the wrong magnetic order, or give one to a crystal that really has none."], "caution": "The crystal's structure or ground state is in some doubt; see the notes after the results.", "values": {"formation_energy_with_its_atom_put_in_its_element_eV": null, "element_as": null, "change_of_net_moment_muB": null}, "structure": {"cell": {"a": 6.353, "b": 7.566, "c": 6.683, "beta": 107.32}, "sites": [["Bi", "2a", 0.0103, 0, 0.4937], ["Bi", "2a", 0.4432, 0.7396, 0.4327], ["Bi", "2a", 0.4515, 0.4828, 0.9815], ["Fe", "2a", 0.0138, 0.251, 0.0164], ["O", "2a", 0.0528, 0.2887, 0.308], ["O", "2a", 0.0827, 0.6959, 0.3109], ["O", "2a", 0.109, 0.5005, 0.9503], ["O", "2a", 0.3123, 0.8199, 0.0909], ["O", "2a", 0.3424, 0.2084, 0.0365], ["O", "2a", 0.3481, 0.4963, 0.6493], ["O", "2a", 0.4249, 0.01, 0.6942]], "relaxed_in": "r²SCAN+U (U = 2.5 eV on Fe)", "starting_structure": "a calculated one from the Alexandria database"}, "ground_state": {"method": "r²SCAN+U", "program": "dft", "energy_above_hull_meV_per_atom": 63, "magnetic_order": "antiferromagnetic"}, "notes_on_the_results": {"notes": ["Its energy isn't settled. Of the 50 atoms over 5.0 Å away, it moves 4 by more than the 0.5 Å that is allowed. The largest such move is Bi's 0.99 Å, so the supercell may be too small for it, or the crystal unstable. In a supercell of 88 atoms that repeats every 9.9 Å, the calculation gave 3.70 eV for the vacancy on Bi2, against rhombohedral Bi (space group R-3m). The cell's net moment changed by 1.00 μB. A lone vacancy's energy in this crystal may be very different, so nothing here counts as a value. A learned potential (PET-OMat) gave DFT its first guess. Four further starting structures for DFT, on one of the sites, had a new bond between two of the vacancy's anions, or one anion moved into the empty site. One of the second kind gave the lowest form. Such a starting structure might lower another site too.", "The remaining notes are on the crystal's structure and ground state.", "The crystal's relaxation began in space group C222_1 with 22 atoms in the primitive cell, and didn't keep that symmetry.", "The pattern of the opposed spins is in doubt, since the order that was lowest in rougher runs seems to lack a change of structure by which the ground state gained."]}, "run_times": {"this_property": ["The learned potential PET-OMat, relaxations of a supercell with a vacancy (87 atoms, 3 defect positions): 4.0 min on 16 vCPUs (AMD EPYC).", "r²SCAN+U relaxation in a fixed cell, 26 runs (8 k-points, spin-polarised): from 2.5 min (87 atoms, 7 steps) to 15 min (87 atoms, 25 steps) on 16 vCPUs (AMD EPYC), summing to 2.4 h.", "r²SCAN+U single point, 5 runs (spin-polarised): from 27 s (44 atoms, 16 k-points) to 4.0 min (87 atoms, 32 k-points) on 16 vCPUs (AMD EPYC), summing to 13 min.", "Together these used 43 vCPU-hours.", "Its runs, timed or not, include those on the perfect crystal, but not any shared ones behind its element's energy."]}}